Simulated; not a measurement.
{"formula": "Ba2Pt4BiSb3", "space_group": "P-4m2", "property": "electric field gradients and quadrupole couplings", "method": {"name": "r²SCAN+rVV10", "program": "dft", "known_error": "These runs use's own PAW data, which differ from the ground state's."}, "notes": ["Spin–orbit coupling is left out, which can move the gradients at and beside Pt, Bi and Sb. In our tests it moved some heavy elements' by next to nothing, and Bi's in Bi₂Se₃ by over half."], "caution": "Some of these results are doubtful; see the notes after them.", "values": {"sites": {"Ba": {"Vzz_1e21_V_per_m2": 2.12, "asymmetry": 0.33, "isotope": "137Ba", "quadrupole_coupling_size_MHz": 12.1, "highest_NQR_line_MHz": 6.16}, "Pt1": {"Vzz_1e21_V_per_m2": null}, "Pt2": {"Vzz_1e21_V_per_m2": -1.73, "asymmetry": 0.0}, "Pt3": {"Vzz_1e21_V_per_m2": -5.14, "asymmetry": 0.69}, "Bi": {"Vzz_1e21_V_per_m2": -44.6, "asymmetry": 0.0, "Vzz_axis": "along c", "isotope": "209Bi", "quadrupole_coupling_size_MHz": 455, "highest_NQR_line_MHz": 75.8}, "Sb1": {"Vzz_1e21_V_per_m2": -13.1, "asymmetry": 0.0, "isotope": "121Sb", "quadrupole_coupling_size_MHz": 172, "highest_NQR_line_MHz": 51.6}, "Sb2": {"Vzz_1e21_V_per_m2": -1.03, "asymmetry": 0.45, "isotope": "121Sb", "quadrupole_coupling_size_MHz": 13.5, "highest_NQR_line_MHz": 3.9}}}, "structure": {"cell": {"a": 4.796, "c": 10.621}, "sites": [["Ba", "2g", 0, 0.5, 0.242], ["Pt", "1a", 0, 0, 0], ["Pt", "1b", 0.5, 0.5, 0], ["Pt", "2g", 0, 0.5, 0.6284], ["Bi", "1c", 0.5, 0.5, 0.5], ["Sb", "1d", 0, 0, 0.5], ["Sb", "2g", 0, 0.5, 0.8794]], "relaxed_in": "r²SCAN+rVV10", "starting_structure": "a calculated one from the Alexandria database"}, "ground_state": {"method": "r²SCAN+rVV10", "program": "dft", "energy_above_hull_meV_per_atom": 14, "magnetic_order": "none"}, "notes_on_the_results": {"notes": ["The gradients are for atoms at rest. Vzz is the tensor's principal value of largest size. A coupling is the size of eQVzz/h, for the isotope's tabulated quadrupole moment Q (Stone, IAEA, INDC(NDS)-0833, 2021, and for Bi arXiv:2503.19488). A site's number counts its element's sites in the structure's order.", "In 10²¹ V/m², Vzz comes out as +0.49 (asymmetry 0.00) at Pt1. That isn't given as a value, since it changes much with the k-points.", "By Löwdin's projections in the DFT code, Bi's p orbital along the axis of Vzz holds 1.19 electrons, and the two across it 0.99 each on average. These counts move charge from anions to cations, so they compare only between sites with like neighbours, and to about 0.03 electron. In our tests such counts followed large changes of a gradient, but not always those of about 10%.", "The gradient at Pt2 and Pt3 is what is left of large parts that cancel.", "At Ba, Pt2, Pt3, Sb1 and Sb2, a coarser mesh of k-points may change the gradient by up to a quarter, or by 0.04 × 10²¹ V/m² where it is small.", "We haven't compared a gradient at Pt2 and Pt3 with measurement, so the known error doesn't cover it."]}, "run_times": {"this_property": ["r²SCAN+rVV10 single point with electric field gradients (10 atoms, 1,620 k-points): 6.0 min on 4 vCPUs (Intel Xeon).", "r²SCAN+rVV10 single point with electric field gradients on a coarser k-mesh as a check (10 atoms, 768 k-points): 1.9 min on 4 vCPUs (Intel Xeon).", "r²SCAN+rVV10 single point (10 atoms, 384 k-points): 60 s on 4 vCPUs (AMD EPYC).", "Together these used 36 vCPU-minutes."]}}